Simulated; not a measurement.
{"formula": "BaMn(SeO4)2", "space_group": "R-3", "property": "lattice thermal conductivity", "of": {"temperature_K": 300}, "method": {"name": "the phonons' Boltzmann equation with three-phonon, four-phonon and isotope scattering but none by spins, and wave-like tunnelling between branches, on forces from r²SCAN+U", "program": "The DFT code, phono3py 4.13 and FourPhonon 1.3, with our own scripts for the force constants", "known_error": "In our test of r²SCAN near 300 K on 44 crystals that are bonded in three dimensions, it lay typically 13% above single crystals' measured values and 50% above polycrystals', and one in ten was off by a factor of 2. None of those was a metal or a magnet, or held hydrogen."}, "notes": ["The crystal is taken as perfectly ordered, and any mixing of its elements on one kind of site, as in a solid solution, would usually lower the conductivity, and greatly if their masses differ widely.", "The conductivity is a mean over directions, for the perfect lattice as it is at 0 K, whether or not that survives to this temperature.", "The force constants were fitted to the forces in 118 randomly displaced supercells, with Born charges found by perturbation theory with PBEsol+U, on the crystal as relaxed in that, with a U of 3.9 eV on Mn.", "The forces are those of the ferromagnetic state that was calculated, at 0 K. Heat that the spins carry is left out, and so is their scattering of phonons. That scattering would lower the lattice's part, above all where the spins are disordered. In our test at 300 K, MnF₂, MnO and MnTe, and NiO and Fe₂O₃ with a U, came out at 0.7 to 1.4 times their measured conductivities, but Cr₂O₃ at 3.4 times.", "The strongest bonds set the cubic forces' share, which says little of a loosely held atom.", "The carriers' medians are weighted by the heat that each mode carries, and that of the free path needn't be the product of the other two. These medians follow whichever modes still carry the heat, so more scattering can raise them.", "Branches are counted from the lowest at each wavevector.", "The phonons' mesh has 729 wavevectors, and a listed mode's share of the heat is that of all its equivalent wavevectors together. The modes nearest Γ also stand for the longer waves that the mesh misses, so their shares, and those of the lowest frequencies, depend on the mesh.", "Tunnelling between branches is in the conductivity, and is left out of the shares of the heat and of the medians.", "An element's sites are numbered in the order in which the structure lists them.", "The heat capacity and the diffusivity too are the vibrations' alone.", "Wavevectors q are in the reciprocal axes of the conventional cell.", "The remaining notes are on the crystal's structure and ground state.", "In our tests on oxides of divalent Mn or Ni, the gap in r²SCAN with a U was mostly too narrow, by up to 1.8 eV.", "r²SCAN+U can choose the wrong magnetic order, or give one to a crystal that really has none."], "caution": "The crystal's structure or ground state is in some doubt; see the notes after the results.", "structure": {"cell": {"a": 5.106, "c": 22.674}, "sites": [["Ba", "3a", 0, 0, 0], ["Mn", "3b", 0, 0, 0.5], ["Se", "6c", 0, 0, 0.2447], ["O", "6c", 0, 0, 0.3176], ["O", "18f", 0.0025, 0.3107, 0.2239]], "relaxed_in": "r²SCAN+U (U = 1.7 eV on Mn)", "starting_structure": "a calculated one from the Alexandria database"}, "values": {"conductivity_W_per_m_K": 1.9, "conductivity_by_axis_W_per_m_K": {"a": 2.0, "b": 2.0, "c": 1.6}, "isotopically_pure_conductivity_W_per_m_K": 1.9, "conductivity_in_100_nm_grains_W_per_m_K": 1.6, "conductivity_by_axis_within_one_100_nm_grain_W_per_m_K": {"a": 1.8, "b": 1.8, "c": 1.3}, "frequency_below_which_heat_is_carried_in_100_nm_grains_cm-1": {"50%": 61, "90%": 166}, "percent_of_heat_by_the_lowest_three_branches_in_100_nm_grains": 60, "lattice_thermal_diffusivity_mm2_per_s": 0.85, "isochoric_heat_capacity_MJ_per_m3_K": 2.19, "heat_carriers": {"median_free_path_nm": 8.6, "median_speed_km_per_s": 2.1, "median_lifetime_ps": 3.6, "percent_of_heat_capacity_that_carries_half_the_heat": 1.5}, "frequency_below_which_heat_is_carried_cm-1": {"50%": 51, "90%": 154}, "percent_of_heat_by_frequency_cm-1": {"0 to 25": 18, "25 to 50": 31, "50 to 75": 17, "75 to 100": 12, "100 to 125": 7, "125 to 150": 4, "150 to 175": 3, "175 to 200": 2, "200 to 225": 1, "over 225": 5}, "percent_of_heat_by_branch": {"1": 23, "2": 21, "3": 21, "4": 6, "5": 5, "6": 4, "7 to 36": 19}, "modes_that_carry_the_most_heat": [{"branch": 3, "at": "q = (1/9, 0, 0)", "equivalent_wavevectors": 6, "frequency_cm-1": 39, "speed_km_per_s": 4.6, "lifetime_ps": 7.4, "percent_of_heat": 4.2}, {"branch": 1, "at": "q = (1/9, 0, 0)", "equivalent_wavevectors": 6, "frequency_cm-1": 22, "speed_km_per_s": 2.7, "lifetime_ps": 18, "percent_of_heat": 3.6}, {"branch": 2, "at": "q = (1/9, 0, 0)", "equivalent_wavevectors": 6, "frequency_cm-1": 22, "speed_km_per_s": 2.7, "lifetime_ps": 17, "percent_of_heat": 3.4}, {"branch": 3, "at": "q = (0, 1/9, 1/3)", "equivalent_wavevectors": 6, "frequency_cm-1": 41, "speed_km_per_s": 4.0, "lifetime_ps": 8.8, "percent_of_heat": 3.0}, {"branch": 3, "at": "q = (0, 0, 1/3)", "equivalent_wavevectors": 2, "frequency_cm-1": 18, "speed_km_per_s": 3.6, "lifetime_ps": 41, "percent_of_heat": 2.6}, {"branch": 2, "at": "q = (1/9, 0, 1/3)", "equivalent_wavevectors": 6, "frequency_cm-1": 21, "speed_km_per_s": 2.1, "lifetime_ps": 24, "percent_of_heat": 2.4}, {"branch": 1, "at": "q = (1/9, 0, 1/3)", "equivalent_wavevectors": 6, "frequency_cm-1": 19, "speed_km_per_s": 1.9, "lifetime_ps": 29, "percent_of_heat": 2.3}, {"branch": 3, "at": "q = (1/9, 0, 1/3)", "equivalent_wavevectors": 6, "frequency_cm-1": 47, "speed_km_per_s": 4.5, "lifetime_ps": 4.3, "percent_of_heat": 1.9}], "heat_capacity_weighted_anharmonic_linewidth_percent_of_frequency": 3.3, "cubic_forces_at_classical_thermal_displacements_percent_of_harmonic": 15, "four_phonon_percent_of_heat_carrying_phonons_scattering": 12, "tunnelling_percent_of_conductivity": 17}, "ground_state": {"method": "r²SCAN+U", "program": "dft", "energy_above_hull_meV_per_atom": 52, "magnetic_order": "ferromagnetic", "kind_of_order_is_decided_in_this_method": false}, "notes_on_the_results": {"notes": ["The conductivity would be 13% higher without four-phonon scattering, and 1% higher in the relaxation-time approximation.", "Our own correction for the longest sound waves, which phono3py's mesh samples poorly, gives 10% of the conductivity.", "The grains' walls are taken to scatter every phonon. The conductivity in grains includes 0.32 W/(m K) of tunnelling, which was calculated again with the walls' scattering added to the modes' widths. The values by axis within one grain include tunnelling.", "Tunnelling isn't calculated again for the mean values without four-phonon scattering and with one isotope of each element, but is held at 0.32 W/(m K).", "By the fitted force constants, the lowest optical mode at Γ is 85 cm⁻¹, moving the atoms mostly perpendicular to c, with 59% of its kinetic energy on Ba and 22% on O (21% on O2); and the lowest mode of the waves that double the cell, at q = (0, 1/2, 1), is 50 cm⁻¹, with 52% of its kinetic energy on Ba, 22% on Se and 17% on O. A mode can be low because its atoms are heavy, so these shares needn't show which atom is held most loosely.", "A separate calculation of its harmonic spectrum, by frozen waves, found no imaginary mode at its own wavevectors.", "The remaining notes are on the crystal's structure and ground state.", "The magnetic order is undecided, since the lowest states are too close to rank with confidence.", "The gap depends on the order: in r²SCAN+U and on the same k-points, another state, with opposed spins and no net moment, has a gap that is 0.12 eV wider."]}, "run_times": {"this_property": ["Drawing of randomly displaced supercells: 2 s on 4 vCPUs (Intel Xeon).", "r²SCAN+U single point, 118 runs (spin-polarised): from 9 s (36 atoms, 2×2×2 k-mesh) to 23 s (60 atoms, 12 k-points) on 16 vCPUs (AMD EPYC), summing to 27 min.", "r²SCAN+U single point, 4 runs (36 atoms, 6 k-points, spin-polarised): 21 to 26 s each on 4 vCPUs (AMD EPYC), summing to 95 s.", "PBEsol+U single point, 2 runs (12 atoms, spin-polarised): 9 s (64 k-points) and 20 s (256 k-points) on 4 vCPUs (AMD EPYC).", "PBEsol+U relaxation (12 atoms, 64 k-points, spin-polarised, 6 steps): 17 s on 4 vCPUs (AMD EPYC).", "PBEsol+U single point with band energies (12 atoms, 256 k-points, bands at 68 k-points, spin-polarised): 12 s on 16 vCPUs (AMD EPYC).", "PBEsol+U single point with band energies, 2 runs (12 atoms, 256 k-points, spin-polarised): 21 s (bands at 15 k-points) and 24 s (bands at 25 k-points) on 4 vCPUs (AMD EPYC).", "PBEsol+U DFPT permittivity and Born charges with their ground state (12 atoms, 81 k-points, further k-points of its own for the field's response, spin-polarised): 22 s on 16 vCPUs (AMD EPYC).", "phono3py and FourPhonon, phonon Boltzmann transport with three-phonon scattering and randomly sampled four-phonon processes, after a fit of force constants to given forces (12 atoms, 729 three-phonon q-points): 6.6 min on 16 vCPUs (AMD EPYC).", "Together these used 9.3 vCPU-hours."]}}